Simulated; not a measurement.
{"formula": "Hf4PN3", "space_group": "P6_3/mmc", "property": "Bader charges", "method": {"name": "r²SCAN, with Bader's analysis of the density", "program": "our DFT code", "known_error": "In our tests on over 100 crystals, our DFT code's and VASP's mean charges of an element differed by 0.01 e in the median, and by about 0.3 e at most, in perchlorates, where our DFT code's match a calculation with all the electrons."}, "notes": ["Sites are numbered by element in the order of the structure's list, and are given only where an element's atoms differ by 0.05 e or more.", "A Bader charge is not an oxidation state: in a salt it's usually smaller, and in an alloy it also counts how the atoms share the space.", "Our own script averages the atoms' charges, and gives any maximum of the density on a bond between two like atoms of a non-metal or metalloid to those atoms.", "Electrons between the atoms, as in an electride, count as an atom's unless the density has a maximum there.", "The values leave out spin–orbit coupling."], "structure": {"cell": {"a": 3.275, "c": 22.41}, "sites": [["Hf", "4e", 0, 0, 0.1711], ["Hf", "4f", "1/3", "2/3", 0.0599], ["P", "2c", "1/3", "2/3", 0.25], ["N", "2a", 0, 0, 0], ["N", "4f", "1/3", "2/3", 0.6127]], "relaxed_in": "r²SCAN", "starting_structure": "a calculated one from the Open Quantum Materials Database"}, "values": {"mean_charges_e": {"Hf": 1.92, "P": -1.66, "N": -2.0}, "charges_of_unlike_sites_e": {"Hf1": 1.76, "Hf2": 2.08}, "mean_basin_volumes_Å3": {"Hf": 11.7, "P": 19.9, "N": 12.4}}, "ground_state": {"method": "r²SCAN", "program": "our DFT code", "energy_above_hull_meV_per_atom": 98, "magnetic_order": "none"}, "run_times": {"this_property": ["Our DFT code, r²SCAN single point with Bader charges (16 atoms, 675 k-points): 83 s on 4 vCPUs (Intel Xeon)."]}}